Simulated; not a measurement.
{"step": "SiBrN(CH3)2* → N(CH3)2* + SiBr*", "face": "Mo₃Si(110)", "about": "Part of a network of reactions for the thermal atomic layer deposition of Mo3Si on itself. The slab was cut from the crystal at rev-vdW-DF2's lattice (a = 4.891 Å), and is 6.7 Å thick, with its lowest 44% of atoms held and Si outermost. In rev-vdW-DF2 it had the lowest surface energy of 15 endings of 5 low-index faces that aren't polar, each in its smallest cell, at chemical potentials midway between those of the film's equilibria with its two neighbouring solids. In rev-vdW-DF2's tests of this slab with Cl, CO and an adatom, a finer k-mesh than the energies' moved an energy of adsorption by up to 0.008 eV (0.5%), a wider cell (where the site was the same) by 0.005 eV (0.3%), and more held layers by 0.05 eV (3.1%), where the percentages are of those energies' mean size.", "method": "Plane-wave PAW DFT in our DFT code. rev-vdW-DF2 made the structures and vibrations, from starts that learned potentials proposed, and r²SCAN+rVV10, optB88-vdW and RPBE are single points on those structures. optB88-vdW is close kin to rev-vdW-DF2, so their agreement shows little, and RPBE has no dispersion, so it binds large fragments too weakly. A star marks what is adsorbed. Each fragment is alone in its cell on a clean face, where a film that grows is crowded and rough. Energies are electronic, with no zero-point energy unless they say so. The slab is Mo48Si24, with its lowest 32 atoms held, in a cell of 1.35 nm² by 22.5 Å, with a dipole correction. Its k-mesh is 2×2 shifted for structures and 3×3 shifted for energies, which are extrapolated from a Gaussian smearing of 0.2 eV. Each energy had a search for lower electronic states. rev-vdW-DF2's also tested for a magnet, and the other methods have spin only where it found one. Wavenumbers are with the slab held still, so by the reduced mass the stretch of a bond to one of its atoms is too low, by up to about half where that atom is much the lighter. Reactants and products are each at their lowest found, and apart, from runs that aren't among those timed here. Atoms count as bonded within 1.22 times the sum of their covalent radii plus 0.1 Å, and hollows of different stacking aren't told apart.", "search": "The learned potential PET-MAD began 18 scans and 40 guesses with the bonds half made, and refined the lowest, which it also tried at 24 other places. Another learned potential climbed from 32 copies of the lowest tops. DFT tried 2 of the lowest paths, and a lower one may exist. Moves between sites and conformers are taken to be faster than the step. One calculator jumped between all these structures, which is the likely cause of any warning on its trajectory's energy.", "known_errors": ["Against 15 barriers of small molecules on Ru, Rh, Ir and NiAl, derived from measurements (three are those of functionals that match molecular beams, one of them RPBE), the mean absolute error was 0.41 eV (46% of the mean size) in rev-vdW-DF2, 0.50 (55%) in r²SCAN+rVV10, 0.35 (39%) in optB88-vdW and 0.16 (18%) in RPBE. On average rev-vdW-DF2 put the 7 from the gas 0.56 eV (77%) too low, the 5 splittings on the surface 0.29 eV (31%) too low and the 3 recombinations 0.28 eV (22%) too high. In rev-vdW-DF2, 29 differences between them of over 0.2 eV (0.87 on average) were 58% off, and 86% had the right sign. So rev-vdW-DF2 missed our pass mark (0.2 eV and 25%, with differences under 50% off and 85% right in sign). RPBE met it. Trends between faces are barely tested. No measured case had a halogen, a precursor or a large ligand, or was on Mo or a silicide.", "A random 162 steps were searched again on PET-MAD alone, about three times as hard and from another seed. In rev-vdW-DF2 its top was over 0.1 eV lower (about 14% of a typical barrier) in 24, and that much higher in 11. Only 10 of the lower ones were converged saddles that lead to the products, and those were at most 0.5 eV lower.", "As a test of the program alone, VASP made r²SCAN+rVV10 single points on the same structures for 1099 steps of smaller fragments without spin. Its barriers differed from our DFT code's by a mean 0.004 eV (0.6% of their mean size), and by at most 0.03."], "outcome": "The top is a saddle that was converged on DFT's forces, with a negative curvature along its mode. DFT relaxations from its two sides gave the structures before and after it. Those could stop at 0.05 eV/Å, so either may be a shelf and no true minimum.", "top_above_the_reactants_eV": {"rev-vdW-DF2": 0.71, "r²SCAN+rVV10": 0.72, "optB88-vdW": 0.81, "RPBE": 0.67, "range": "0.14 eV, 19% of their mean size (0.10 eV without RPBE)"}, "reaction_energy_eV": {"rev-vdW-DF2": 0.31, "r²SCAN+rVV10": 0.32, "optB88-vdW": 0.36, "RPBE": 0.22, "range": "0.14 eV, 46% of their mean size (0.05 eV without RPBE)", "signs": "agree"}, "rates": {"about": "By transition-state theory, at kT/h over the highest in free energy of the top and the two sides, with no tunnelling, diffusion or count of equivalent paths. Where two fragments meet, a constant is per site, and is to be multiplied by both coverages. The adsorbate's atoms vibrate harmonically on a rigid slab, with imaginary modes and those under 50 cm⁻¹ raised to that, which understates the entropy of what is loosely bound.", "°C": [200, 300, 400], "forward": {"rev-vdW-DF2_zero_point_change_to_the_top_eV": -0.06, "rev-vdW-DF2_prefactor_over_the_top_at_300_°C_per_s": "4.8e+13", "log10_rate_constant_per_s": {"rev-vdW-DF2": [6.7, 8.0, 8.9], "r²SCAN+rVV10": [6.6, 7.9, 8.8], "optB88-vdW": [5.6, 7.1, 8.1], "RPBE": [7.1, 8.3, 9.2], "range": [1.5, 1.2, 1.1], "range_without_RPBE": [1.1, 0.9, 0.8]}}, "backward": {"rev-vdW-DF2_zero_point_change_to_the_top_eV": -0.03, "rev-vdW-DF2_prefactor_over_the_top_at_300_°C_per_s": "2.0e+13", "log10_rate_constant_per_s": {"rev-vdW-DF2": [9.3, 10.1, 10.6], "r²SCAN+rVV10": [9.4, 10.1, 10.6], "optB88-vdW": [8.8, 9.6, 10.2], "RPBE": [8.8, 9.6, 10.2], "range": [0.6, 0.5, 0.4], "range_without_RPBE": [0.6, 0.5, 0.4]}}}, "in_rev-vdW-DF2": {"apart": {"SiBrN(CH3)2*": "N to 1 Mo; Si to 2 Mo and 1 Si", "N(CH3)2*": "N to 1 Mo and 1 Si", "SiBr*": "Si to 2 Mo and 2 Si"}, "along_the_path": {"before": {"eV_against_the_top_on_the_structures_mesh": -0.45, "parting_N5–Si10_Å": 1.93, "bonded": "N to 1 Si; Si to 3 Mo and 2 Si"}, "top": {"eV_against_the_top_on_the_structures_mesh": 0.0, "parting_N5–Si10_Å": 2.82, "bonded": "N to 1 Si; Si to 3 Mo and 3 Si"}, "after": {"eV_against_the_top_on_the_structures_mesh": -0.33, "parting_N5–Si10_Å": 3.97, "bonded": "N to 1 Mo and 1 Si; Si to 3 Mo and 3 Si"}}, "at_the_top": {"bonds_to_the_slab_Å": {"N5–Si(s)": [1.78], "Si10–Mo(s)": [2.42, 2.72, 2.72], "Si10–Si(s)": [2.55, 2.81, 2.85]}, "own_bonds_Å": {"C1–N5": 1.46, "N5–C6": 1.46, "Si10–Br11": 2.29}, "bader_charge_e": -0.84, "bader_charges_e": {"C1": 0.32, "N5": -1.39, "C6": 0.33, "Si10": 0.46, "Br11": -0.6}, "work_function_eV": {"clean": 4.7, "with_it": 4.54}, "d_band_centre_of_the_bonded_atoms_when_clean_eV": -0.36, "largest_move_of_a_slab_atom_Å": 0.18, "wavenumbers_cm-1": "124i 33 50 64 107 113 117 160 196 218 256 270 289 429 518 928 1036 1066 1109 1143 1225 1382 1403 1415 1429 1431 1449 2874 2879 2940 2948 2987 2998", "structure_Å": "C1 0.00 0.00 2.87; H2 0.50 -0.92 3.23; H3 -0.22 0.64 3.74; H4 -0.95 -0.28 2.40; N5 0.83 0.73 1.92; C6 2.07 1.20 2.53; H7 2.61 1.85 1.82; H8 1.84 1.80 3.43; H9 2.74 0.37 2.82; Si10 -0.72 2.81 0.82; Br11 -0.78 3.64 2.96; Si(s) 0.65 0.39 0.18; Mo(s) -1.34 4.00 -1.55; Mo(s) 0.68 2.55 -1.50; Mo(s) -1.79 1.21 -0.63; Si(s) 0.74 4.76 0.04; Si(s) -3.38 3.19 0.01"}}, "run_times": ["a search for a fragment's poses with the learned potential PET-MAD (83 atoms): 593 s on 16 vCPUs (Intel Xeon).", "a search for a step's saddles with the learned potential PET-MAD (83 atoms): 1,091 s on 16 vCPUs (AMD EPYC).", "rev-vdW-DF2 search for a saddle and its ends in our DFT code, with the learned potential PET-MAD choosing the steps, 2 runs (83 atoms): 989 to 1,842 s each on 16 vCPUs (Intel Xeon).", "rev-vdW-DF2 relaxation of a slab in our DFT code (72 atoms): 31 s on 16 vCPUs (AMD EPYC).", "rev-vdW-DF2 single point on a slab in our DFT code, with a search for lower electronic states, 3 runs (72 to 83 atoms): 19 to 259 s each on 16 vCPUs (AMD EPYC).", "r²SCAN+rVV10 single point on a slab in our DFT code, with a search for lower electronic states, 2 runs (72 to 83 atoms): 95 to 228 s each on 16 vCPUs (AMD EPYC, Intel Xeon).", "optB88-vdW single point on a slab in our DFT code, with a search for lower electronic states, 2 runs (72 to 83 atoms): 30 to 49 s each on 16 vCPUs (AMD EPYC).", "RPBE single point on a slab in our DFT code, with a search for lower electronic states, 2 runs (72 to 83 atoms): 37 to 39 s each on 16 vCPUs (AMD EPYC).", "searches for saddles and their ends with a learned potential, and not DFT (83 atoms): 35 s on one shared H100.", "rev-vdW-DF2 force constants of an adsorbate by finite differences in our DFT code, 2 runs (83 atoms): 450 to 608 s each on 16 vCPUs (AMD EPYC)."]}